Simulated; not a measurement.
{"formula": "SbH3C2O4F6", "space_group": "Cc", "property": "electric field gradients and quadrupole couplings", "method": {"name": "r²SCAN+rVV10", "program": "dft", "known_error": "In our tests on 74 crystals, 83 quadrupole couplings of various elements lay typically 10% from the measured ones, and within 25% four times in five, though small ones can be far off."}, "notes": ["The gradients are for atoms at rest. Vzz is the tensor's principal value of largest size. A coupling is the size of eQVzz/h, for the isotope's tabulated quadrupole moment Q (Stone, IAEA, INDC(NDS)-0833, 2021). A site's number counts its element's sites in the structure's order.", "Spin–orbit coupling is left out, which can move the gradients at and beside Sb. In our tests it moved some heavy elements' by next to nothing, and Bi's in Bi₂Se₃ by over half.", "Our tests had no ²H. Where water or a CH₃, NH₃ or NH₄ group turns, a measured coupling is an average, and can be far smaller.", "The remaining notes are on the crystal's structure and ground state.", "In a crystal of molecules, the gap in r²SCAN+rVV10 was typically 35 to 45% narrower than by G₀W₀ in our tests."], "caution": "Some of these results are doubtful; see the notes after them.", "structure": {"cell": {"a": 12.67, "b": 8.853, "c": 8.353, "beta": 132.27}, "sites": [["Sb", "4a", 0, 0.1426, 0], ["H", "4a", 0.1135, 0.4903, 0.0284], ["H", "4a", 0.2402, 0.1383, 0.9564], ["H", "4a", 0.3218, 0.2502, 0.6117], ["C", "4a", 0.1776, 0.3362, 0.7052], ["C", "4a", 0.2773, 0.2009, 0.7823], ["O", "4a", 0.1162, 0.3504, 0.7677], ["O", "4a", 0.1749, 0.4204, 0.574], ["O", "4a", 0.295, 0.1093, 0.9142], ["O", "4a", 0.3431, 0.1754, 0.7198], ["F", "4a", 0.0097, 0.3568, 0.0025], ["F", "4a", 0.0987, 0.1425, 0.2969], ["F", "4a", 0.1785, 0.1268, 0.0733], ["F", "4a", 0.3271, 0.3416, 0.4442], ["F", "4a", 0.3967, 0.357, 0.2028], ["F", "4a", 0.49, 0.4294, 0.9955]], "relaxed_in": "r²SCAN+rVV10", "starting_structure": "a calculated one from the Materials Project"}, "values": {"sites": {"Sb": {"Vzz_1e21_V_per_m2": -5.43, "asymmetry": 0.96, "Vzz_axis": "towards a neighbouring F", "isotope": "121Sb", "quadrupole_coupling_size_MHz": 71.3, "highest_NQR_line_MHz": 19.0}, "H1": {"Vzz_1e21_V_per_m2": 3.2, "asymmetry": 0.09, "isotope": "2H", "quadrupole_coupling_size_MHz": 0.221, "highest_NQR_line_MHz": 0.171}, "H2": {"Vzz_1e21_V_per_m2": 2.76, "asymmetry": 0.09, "isotope": "2H", "quadrupole_coupling_size_MHz": 0.191, "highest_NQR_line_MHz": 0.147}, "H3": {"Vzz_1e21_V_per_m2": 2.81, "asymmetry": 0.11, "isotope": "2H", "quadrupole_coupling_size_MHz": 0.194, "highest_NQR_line_MHz": 0.151}, "C1": {"Vzz_1e21_V_per_m2": 2.68, "asymmetry": 0.67}, "C2": {"Vzz_1e21_V_per_m2": 4.23, "asymmetry": 0.53}, "O1": {"Vzz_1e21_V_per_m2": -15.1, "asymmetry": 0.13, "isotope": "17O", "quadrupole_coupling_size_MHz": 9.33, "highest_NQR_line_MHz": 2.79}, "O2": {"Vzz_1e21_V_per_m2": 13.0, "asymmetry": 0.24, "isotope": "17O", "quadrupole_coupling_size_MHz": 8.06, "highest_NQR_line_MHz": 2.39}, "O3": {"Vzz_1e21_V_per_m2": 11.7, "asymmetry": 0.23, "isotope": "17O", "quadrupole_coupling_size_MHz": 7.22, "highest_NQR_line_MHz": 2.14}, "O4": {"Vzz_1e21_V_per_m2": 12.1, "asymmetry": 0.13, "isotope": "17O", "quadrupole_coupling_size_MHz": 7.5, "highest_NQR_line_MHz": 2.24}, "F1": {"Vzz_1e21_V_per_m2": 15.6, "asymmetry": 0.14}, "F2": {"Vzz_1e21_V_per_m2": 15.9, "asymmetry": 0.03}, "F3": {"Vzz_1e21_V_per_m2": 15.4, "asymmetry": 0.12}, "F4": {"Vzz_1e21_V_per_m2": 14.3, "asymmetry": 0.26}, "F5": {"Vzz_1e21_V_per_m2": 16.5, "asymmetry": 0.03}, "F6": {"Vzz_1e21_V_per_m2": 15.5, "asymmetry": 0.14}}}, "ground_state": {"method": "r²SCAN+rVV10", "program": "dft", "energy_above_hull_meV_per_atom": 72, "magnetic_order": "none"}, "notes_on_the_results": {"notes": ["By Löwdin's projections, Sb's p orbital along the axis of Vzz holds 0.49 electrons, and the two across it 0.49 each on average. These counts move charge from anions to cations, so they compare only between sites with like neighbours, and to about 0.03 electron. In our tests an imbalance of under 0.2 electron followed the gradient poorly.", "Where the asymmetry is near 1, Vzz's sign and axis say little."]}, "run_times": {"this_property": ["r²SCAN+rVV10 single point with electric field gradients (32 atoms, 108 k-points): 26 s on 16 vCPUs (Intel Xeon).", "r²SCAN+rVV10 single point (32 atoms, 108 k-points): 32 s on 16 vCPUs (Intel Xeon).", "Together these used 15 vCPU-minutes."]}}